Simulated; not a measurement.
{"formula": "La4NiCo3O12", "space_group": "P-1", "property": "lattice thermal conductivity", "of": {"temperature_K": 600}, "method": {"name": "the phonons' Boltzmann equation with three-phonon, four-phonon and isotope scattering but none by spins, and wave-like tunnelling between branches, on forces from r²SCAN+U", "program": "The DFT code, phono3py 4.13 and FourPhonon 1.3, with our own scripts for the force constants", "known_error": "In our test of r²SCAN near 300 K on 7 crystals with such strongly damped phonons, it was typically a factor of 1.4 from the measured value, and mostly too low. None of those was a metal or a magnet, or held hydrogen."}, "notes": ["The crystal is taken as perfectly ordered, and any mixing of its elements on one kind of site, as in a solid solution, would usually lower the conductivity, and greatly if their masses differ widely.", "The conductivity is a mean over directions, for the perfect lattice as it is at 0 K, whether or not that survives to this temperature.", "The force constants were fitted to the forces in 142 randomly displaced supercells, with Born charges found by perturbation theory with PBEsol+U, on the crystal as relaxed in that, with a U of 3.32 eV on Co and 6.2 eV on Ni.", "The forces are those of the ferromagnetic state that was calculated, at 0 K. Heat that the spins carry is left out, and so is their scattering of phonons. That scattering would lower the lattice's part, above all where the spins are disordered. In our test at 300 K, MnF₂, MnO and MnTe, and NiO and Fe₂O₃ with a U, came out at 0.7 to 1.4 times their measured conductivities, but Cr₂O₃ at 3.4 times.", "The strongest bonds set the cubic forces' share, which says little of a loosely held atom.", "The carriers' medians are weighted by the heat that each mode carries, and that of the free path needn't be the product of the other two. These medians follow whichever modes still carry the heat, so more scattering can raise them.", "Branches are counted from the lowest at each wavevector.", "The phonons' mesh has 405 wavevectors, and a listed mode's share of the heat is that of all its equivalent wavevectors together. The modes nearest Γ also stand for the longer waves that the mesh misses, so their shares, and those of the lowest frequencies, depend on the mesh.", "Tunnelling between branches is in the conductivity, and is left out of the shares of the heat and of the medians.", "An element's sites are numbered in the order in which the structure lists them.", "The heat capacity and the diffusivity too are the vibrations' alone.", "Wavevectors q are in the reciprocal axes of the conventional cell.", "The remaining notes are on the crystal's structure and ground state.", "In our tests on oxides, the gap in r²SCAN with a U missed measured ones by 0.5 eV on average, and was about as often too wide as too narrow.", "r²SCAN+U can choose the wrong magnetic order, or give one to a crystal that really has none."], "caution": "Some of these results are doubtful; see the notes after them.", "structure": {"cell": {"a": 5.421, "b": 5.471, "c": 7.757, "alpha": 89.96, "beta": 90.13, "gamma": 90.68}, "sites": [["La", "2i", 0.0172, 0.5003, 0.249], ["La", "2i", 0.4788, 0.9928, 0.7513], ["Ni", "1a", 0, 0, 0], ["Co", "1b", 0, 0, 0.5], ["Co", "1e", 0.5, 0.5, 0], ["Co", "1h", 0.5, 0.5, 0.5], ["O", "2i", 0.0058, 0.0637, 0.744], ["O", "2i", 0.2215, 0.7318, 0.5363], ["O", "2i", 0.2376, 0.7204, 0.9659], ["O", "2i", 0.2765, 0.2294, 0.4677], ["O", "2i", 0.277, 0.2402, 0.0364], ["O", "2i", 0.4946, 0.5662, 0.2435]], "relaxed_in": "r²SCAN+U (U = 2.4 eV on Ni and 2.3 eV on Co)", "starting_structure": "a guess, made by putting other elements into another crystal's structure, and relaxing or resizing it with learned potentials"}, "values": {"conductivity_W_per_m_K": 2.1, "conductivity_by_axis_W_per_m_K": {"a": 2.3, "b": 2.3, "c": 1.8}, "isotopically_pure_conductivity_W_per_m_K": 2.1, "conductivity_in_100_nm_grains_W_per_m_K": 1.9, "conductivity_by_axis_within_one_100_nm_grain_W_per_m_K": {"a": 2.1, "b": 2.0, "c": 1.6}, "frequency_below_which_heat_is_carried_in_100_nm_grains_cm-1": {"50%": 72, "90%": 329}, "percent_of_heat_by_the_lowest_three_branches_in_100_nm_grains": 57, "lattice_thermal_diffusivity_mm2_per_s": 0.63, "isochoric_heat_capacity_MJ_per_m3_K": 3.4, "heat_carriers": {"median_free_path_nm": 7.3, "median_speed_km_per_s": 2.7, "median_lifetime_ps": 2.7, "percent_of_heat_capacity_that_carries_half_the_heat": 0.83}, "frequency_below_which_heat_is_carried_cm-1": {"50%": 64, "90%": 288}, "percent_of_heat_by_frequency_cm-1": {"0 to 50": 39, "50 to 100": 30, "100 to 150": 6, "150 to 200": 5, "200 to 250": 7, "250 to 300": 4, "300 to 350": 2, "350 to 400": 2, "400 to 450": 1, "450 to 500": 2, "over 500": 3}, "percent_of_heat_by_branch": {"1": 22, "2": 30, "3": 11, "4": 3, "5": 3, "6": 1, "7 to 60": 29}, "modes_that_carry_the_most_heat": [{"branch": 3, "at": "q = (0, 1/9, 0)", "equivalent_wavevectors": 2, "frequency_cm-1": 43, "speed_km_per_s": 6.0, "lifetime_ps": 9.9, "percent_of_heat": 3.7}, {"branch": 2, "at": "q = (1/9, 0, 0)", "equivalent_wavevectors": 2, "frequency_cm-1": 23, "speed_km_per_s": 3.3, "lifetime_ps": 26, "percent_of_heat": 3.0}, {"branch": 2, "at": "q = (0, 1/9, 0)", "equivalent_wavevectors": 2, "frequency_cm-1": 22, "speed_km_per_s": 3.3, "lifetime_ps": 26, "percent_of_heat": 2.8}, {"branch": 2, "at": "q = (0, 0, 1/5)", "equivalent_wavevectors": 2, "frequency_cm-1": 30, "speed_km_per_s": 3.4, "lifetime_ps": 13, "percent_of_heat": 2.0}, {"branch": 1, "at": "q = (1/9, 0, 0)", "equivalent_wavevectors": 2, "frequency_cm-1": 21, "speed_km_per_s": 3.1, "lifetime_ps": 16, "percent_of_heat": 1.6}, {"branch": 2, "at": "q = (1/9, −1/9, 0)", "equivalent_wavevectors": 2, "frequency_cm-1": 33, "speed_km_per_s": 3.3, "lifetime_ps": 15, "percent_of_heat": 1.6}, {"branch": 2, "at": "q = (1/9, 1/9, 0)", "equivalent_wavevectors": 2, "frequency_cm-1": 32, "speed_km_per_s": 3.2, "lifetime_ps": 17, "percent_of_heat": 1.5}, {"branch": 1, "at": "q = (0, 1/9, 0)", "equivalent_wavevectors": 2, "frequency_cm-1": 21, "speed_km_per_s": 3.0, "lifetime_ps": 15, "percent_of_heat": 1.4}], "heat_capacity_weighted_anharmonic_linewidth_percent_of_frequency": 5.8, "cubic_forces_at_classical_thermal_displacements_percent_of_harmonic": 22, "four_phonon_percent_of_heat_carrying_phonons_scattering": 13, "tunnelling_percent_of_conductivity": 34}, "ground_state": {"method": "r²SCAN+U", "program": "dft", "energy_above_hull_meV_per_atom": 2, "magnetic_order": "ferromagnetic", "kind_of_order_is_decided_in_this_method": false}, "notes_on_the_results": {"notes": ["The conductivity would be 12% higher without four-phonon scattering, and 1% lower in the relaxation-time approximation.", "Our own correction for the longest sound waves, which phono3py's mesh samples poorly, gives 9% of the conductivity.", "The grains' walls are taken to scatter every phonon. The conductivity in grains includes 0.72 W/(m K) of tunnelling, which was calculated again with the walls' scattering added to the modes' widths. The values by axis within one grain include tunnelling.", "Tunnelling isn't calculated again for the mean values without four-phonon scattering and with one isotope of each element, but is held at 0.72 W/(m K).", "By the fitted force constants, the lowest optical mode at Γ is 62 cm⁻¹, moving the atoms mostly along a, with 77% of its kinetic energy on La (46% on La2 and 31% on La1) and 23% on O; and the lowest mode of the waves that double the cell, at q = (0, 0, 1/2), is 51 cm⁻¹, moving the atoms mostly along a, with 72% of its kinetic energy on La (36% on La2 and 36% on La1) and 21% on O. A mode can be low because its atoms are heavy, so these shares needn't show which atom is held most loosely.", "At 600 K its phonons are strongly damped. Heat then also shifts their frequencies, which is left out, and can change the value by a third or more.", "A separate calculation of its harmonic spectrum, by frozen waves, found no imaginary mode at its own wavevectors."]}, "run_times": {"this_property": ["Drawing of randomly displaced supercells: 4 s on 4 vCPUs (AMD EPYC).", "r²SCAN+U single point, 146 runs (spin-polarised): from 55 s (60 atoms, 12 k-points) to 17 min (80 atoms, 12 k-points) on 16 vCPUs, summing to 8.6 h.", "PBEsol+U single point, 3 runs (20 atoms, spin-polarised): from 19 s (24 k-points, light settings) to 62 s (36 k-points) on 4 vCPUs (Intel Xeon), summing to 1.8 min.", "PBEsol+U single point, 2 runs (20 atoms, spin-polarised): 38 s (192 k-points) and 53 s (180 k-points) on 16 vCPUs (Intel Xeon).", "PBEsol+U search for the lowest filling of the orbitals, 2 runs (20 atoms, 12 k-points, spin-polarised, light settings): 38 s to 9.5 min each on 4 vCPUs (Intel Xeon).", "PBEsol+U relaxation (20 atoms, 90 k-points, spin-polarised, 7 steps): 74 s on 16 vCPUs (Intel Xeon).", "PBEsol+U single point with band energies, 2 runs (20 atoms, 180 k-points, spin-polarised): 41 s (bands at 29 k-points) and 1.8 min (bands at 276 k-points) on 16 vCPUs (Intel Xeon).", "PBEsol+U DFPT permittivity and Born charges with their ground state (20 atoms, 96 k-points, further k-points of its own for the field's response, spin-polarised): 15 min on 16 vCPUs (Intel Xeon).", "phono3py and FourPhonon, phonon Boltzmann transport with three-phonon scattering and randomly sampled four-phonon processes, after a fit of force constants to given forces (20 atoms, 405 three-phonon q-points): 13 min on 16 vCPUs (AMD EPYC).", "Together these used 148 vCPU-hours."]}}